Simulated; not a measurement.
{"title": "The resistivity that dilute Sn adds to NiSi", "method": "Plane-wave PAW DFT in our DFT code, at 570 eV with a Fermi–Dirac smearing of 0.1 eV. In a small cell of 64 sites, r²SCAN relaxed each defect from one or more shaken starts with no symmetry, and the lowest end was searched for lower electronic and magnetic states in each functional but LAK, which is run without spin, and only where r²SCAN finds no moment. A moment that gains under 0.01 eV is dropped. That form, and up to two within 0.2 eV of it, were then relaxed with their symmetry held in a large cell of 192 sites at the crystal's own lattice, which chose between them. The resistivity is that of a lone defect in the infinite metal, to all orders in the large cell's self-consistent potential (on 3×3×3 k-points), and is averaged over its equivalent sites and orientations. One at.% is one defect for each 100 of the crystal's atoms. PBEsol, RPBE and LAK take the same structure, scaled to their own volume of the crystal. It's the cold, dilute limit, with no phonons, clusters or Kondo effect, and with no spin–orbit coupling unless that is named.", "our tests": "In our r²SCAN tests on about ten symmetric defects in six good metals, a denser mesh or a smearing of 0.04 eV changed the resistivity by at most 2%, and a cell of half the size by at most 4% (or 5% for one very weak scatterer). On 28 impurities' places, about twice as many fresh starts of the same kinds found nothing lower by more than about 0.01 eV, but other kinds of start often did. The functionals' spread is no bound on the error. Where H, B, C, N, O, F, P, S, Cl or Ar stands for a host atom, it was also searched from farther off that site. That found a lower form or pair at about one site in five, as their records say. Other guests had that search only in a few roomy hosts. About 600 of the searched sites also had a wider search in VASP, which led to a still lower form or pair at about 4% of them, so some of the rest probably have one too.", "lab check": "This method passed its lab check on elemental metals. The main method differed from the measured residual resistivities of 67 solutes and vacancies, in 12 elemental metals, by 30% on average, where our limit for passing is 35%. The 6 vacancies were off by a factor of 1.6 on average (5 too high), and the 12 solutes in cobalt by a factor of 1.6 on average (11 too low). The worst was a magnetic solute, too low by a factor of 4.9 in r²SCAN, but within a quarter in three other functionals. The main method differed from 6 less certain values, among them Ru's only two, by a factor of 2.3 on average. We found no measurement for Rh, Ir or a compound.", "host": {"formula": "NiSi", "structure": "MnP type", "space group": "Pnma (62)", "a, b and c in r²SCAN, Å": [5.112, 3.343, 5.573]}, "defects": [{"defect": "Sn on the Ni site", "the added resistivity in the dilute limit, in µΩ·cm per at.%, as a mean over directions": {"r²SCAN": 15.0, "PBEsol": 14.1, "RPBE": 14.4, "LAK": 16.2}, "the methods' range, as % of their mean": 14, "that resistivity along each axis, in r²SCAN": {"a": 10.3, "b": 16.7, "c": 18.0}, "that resistivity from the small cell, in r²SCAN": {"relaxed": 17.7, "with the host's atoms left on their sites": 24.4}, "the relaxed defect, in r²SCAN": {"nearest atoms' distances from it, Å (and those of their sites in the perfect crystal)": ["1 Si at 2.55 (2.25)", "2 Si at 2.58 (2.30)", "1 Ni at 2.61 (2.66)", "2 Si at 2.64 (2.40)", "1 Ni at 2.65 (2.64)", "2 Ni at 2.71 (2.69)", "1 Si at 2.73 (2.37)"], "largest move of a host atom, Å": 0.36, "swelling of the crystal at a fixed number of sites, Å³, from the stress": 17.1, "Bader charge, e": 0.35, "host atoms' median Bader charges, e": {"Ni": -0.52, "Si": 0.52}}, "search": {"starts": 1}, "doubts": ["Some of these results are doubtful; see the notes after them."], "notes_on_the_results": {"doubts": ["The small cell's value is 18% higher, so the large one's may not have converged.", "In r²SCAN it lies 0.2 eV above two separate defects, Sn on the Si site and Si on the Ni site, so it's probably only metastable against parting into those."]}}, {"defect": "Sn on the Si site", "the added resistivity in the dilute limit, in µΩ·cm per at.%, as a mean over directions": {"r²SCAN": 1.77, "PBEsol": 1.72, "RPBE": 1.72, "LAK": 1.85}, "the methods' range, as % of their mean": 7, "that resistivity along each axis, in r²SCAN": {"a": 1.72, "b": 1.94, "c": 1.64}, "that resistivity from the small cell, in r²SCAN": {"relaxed": 1.68, "with the host's atoms left on their sites": 0.184}, "the relaxed defect, in r²SCAN": {"nearest atoms' distances from it, Å (and those of their sites in the perfect crystal)": ["1 Ni at 2.44 (2.30)", "2 Ni at 2.45 (2.27)", "2 Ni at 2.49 (2.34)", "1 Ni at 2.53 (2.46)", "2 Si at 2.78 (2.70)"], "largest move of a host atom, Å": 0.18, "distance from the site's middle, Å": 0.1, "swelling of the crystal at a fixed number of sites, Å³, from the stress": 9.6, "Bader charge, e": 0.6, "host atoms' median Bader charges, e": {"Ni": -0.52, "Si": 0.52}}, "search": {"starts": 1}}], "where it sits": {"about": "Each place's energy over the lowest one's, in eV, with any host atom that it replaces returned to the crystal. Vibrations are left out, and this doesn't say how much dissolves. The energies depend on the host's chemical potentials, and are given at the two outer bounds, where one of its own point defects costs nothing. A compound that forms a second phase first can stop an eV or more short of either. A functional is left out if those defects lack it, or if in it they would form by themselves. A place that is lowest at both bounds is lowest at any composition, and otherwise these don't settle it.", "at the bound that is rich in Ni": {"on the Ni site": {"r²SCAN": 4.46, "PBEsol": 4.37, "RPBE": 3.96}, "on the Si site": {"r²SCAN": 0.0, "PBEsol": 0.0, "RPBE": 0.0}}, "at the bound that is rich in Si": {"on the Ni site": {"r²SCAN": 0.25, "PBEsol": 0.24, "RPBE": 0.21}, "on the Si site": {"r²SCAN": 0.0, "PBEsol": 0.0, "RPBE": 0.0}}, "halfway between those": {"on the Ni site": {"r²SCAN": 2.35, "PBEsol": 2.31, "RPBE": 2.09}, "on the Si site": {"r²SCAN": 0.0, "PBEsol": 0.0, "RPBE": 0.0}}}, "series": ["The resistivity of Sn in place of an atom in conductors for wiring", "The resistivity of foreign atoms on the Ni site of NiSi", "The resistivity of foreign atoms on the Si site of NiSi"], "structures, in r²SCAN": {"crystal": {"primitive vectors, Å": [[0.0, -3.3428, 0.0], [-5.1118, 0.0, 0.0], [0.0, 0.0, -5.5733]], "atoms, Å": ["Ni -5.0729 -2.5071 -1.7332", "Ni -2.5949 -0.8357 -4.5198", "Ni -0.039 -0.8357 -3.8401", "Ni -2.517 -2.5071 -1.0535", "Si -4.1978 -2.5071 -5.1098", "Si -3.47 -0.8357 -2.3232", "Si -0.914 -0.8357 -0.4635", "Si -1.6419 -2.5071 -3.2501"], "supercell, in primitive vectors": [[-3, 2, 0], [-3, -2, 0], [3, 0, 2]]}, "Sn on the Ni site": {"place in the crystal, Å": [-5.073, -2.507, -1.733], "nearest atoms, from there": ["Sn -0.011 0 -0.005", "Si -1.894 0 -1.722", "Si -1.022 1.895 1.432", "Si -1.022 -1.895 1.432", "Ni 2.512 0 0.659", "Si 1.753 -1.843 -0.679", "Si 1.753 1.843 -0.679", "Ni -2.572 0 0.659", "Ni -0.063 1.685 -2.129", "Ni -0.063 -1.685 -2.129", "Si 1.039 0 2.518", "Ni 0.017 -3.365 -0.003", "Ni 0.017 3.365 -0.003", "Si 0.88 0 -3.411", "Si 3.429 0 -1.526", "Ni -0.082 -1.708 3.519", "Ni -0.082 1.708 3.519", "Si -3.513 1.69 -0.586", "Si -3.513 -1.69 -0.586", "Si -1.674 3.361 -1.505", "Si -1.674 -3.361 -1.505", "Ni 2.489 -1.678 -2.818", "Ni 2.489 1.678 -2.818", "Si 0.898 3.369 2.209", "Si 0.898 -3.369 2.209", "Ni 2.503 1.724 2.795", "Ni 2.503 -1.724 2.795"]}, "Sn on the Si site": {"place in the crystal, Å": [-4.198, -2.507, -5.11], "nearest atoms, from there": ["Sn 0.038 0 0.087", "Ni 1.779 0 -1.622", "Ni -0.918 0 -2.259", "Ni -1.026 1.819 1.339", "Ni -1.026 -1.819 1.339", "Ni 1.688 -1.791 0.622", "Ni 1.688 1.791 0.622", "Si -1.885 -1.71 -0.954", "Si -1.885 1.71 -0.954", "Si 2.568 0 1.841", "Si -2.563 0 1.862", "Si 0.728 1.663 -2.809", "Si 0.728 -1.663 -2.809", "Si 0.719 -1.702 2.79", "Si 0.719 1.702 2.79", "Si 0 -3.354 -0.019", "Si 0 3.354 -0.019", "Ni -0.878 0 3.367", "Ni -3.443 0 -1.521", "Si 3.312 1.681 -0.939", "Si 3.312 -1.681 -0.939", "Ni -3.528 1.679 0.6", "Ni -3.528 -1.679 0.6", "Ni 1.688 3.338 -1.526", "Ni 1.688 -3.338 -1.526", "Ni -0.875 3.344 -2.207", "Ni -0.875 -3.344 -2.207"]}}, "run_times": ["r²SCAN relaxation of the perfect crystal in our DFT code (8 atoms): 19 s on 8 vCPUs (AMD EPYC).", "r²SCAN relaxations from several starts, without symmetry, in our DFT code, 2 runs (64 atoms): 503 to 946 s each on 16 vCPUs (Intel Xeon, Intel Xeon 6975P-C).", "r²SCAN search for lower electronic states in our DFT code, 2 runs (64 atoms): 792 to 917 s each on 16 vCPUs (Intel Xeon).", "PBEsol stresses of the perfect crystal, for its volume, in our DFT code (8 atoms): 35 s on 8 vCPUs (AMD EPYC).", "PBEsol search for lower electronic states in our DFT code, 2 runs (64 atoms): 242 to 245 s each on 16 vCPUs (Intel Xeon 6975P-C).", "RPBE stresses of the perfect crystal, for its volume, in our DFT code (8 atoms): 35 s on 8 vCPUs (AMD EPYC).", "RPBE search for lower electronic states in our DFT code, 2 runs (64 atoms): 232 to 297 s each on 16 vCPUs (Intel Xeon, Intel Xeon 6975P-C).", "r²SCAN relaxation in our DFT code, 2 runs (192 atoms): 408 to 502 s each on 16 vCPUs (Intel Xeon 6975P-C).", "r²SCAN residual resistivity in our DFT code, 6 runs (64 to 192 atoms): 133 to 788 s each on 16 vCPUs (AMD EPYC, Intel Xeon, Intel Xeon 6975P-C).", "PBEsol residual resistivity in our DFT code, 2 runs (192 atoms): 459 to 524 s each on 16 vCPUs (AMD EPYC 9755, Intel Xeon).", "RPBE residual resistivity in our DFT code, 2 runs (192 atoms): 455 to 768 s each on 16 vCPUs (Intel Xeon 6975P-C, Intel Xeon Platinum 8488C).", "LAK stresses of the perfect crystal, for its volume, in our DFT code (8 atoms): 39 s on 8 vCPUs (AMD EPYC).", "LAK residual resistivity in our DFT code, 2 runs (192 atoms): 350 to 625 s each on 16 vCPUs (AMD EPYC, Intel Xeon).", "r²SCAN single point on the perfect supercell in our DFT code, 2 runs (64 to 192 atoms): 13 to 29 s each on 16 vCPUs (AMD EPYC).", "PBEsol single point on the perfect supercell in our DFT code (192 atoms): 24 s on 16 vCPUs (AMD EPYC).", "RPBE single point on the perfect supercell in our DFT code (192 atoms): 25 s on 16 vCPUs (AMD EPYC).", "r²SCAN stresses of the perfect crystal, for its volume, in our DFT code (8 atoms): 59 s on 8 vCPUs (AMD EPYC)."]}